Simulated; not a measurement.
{"formula": "Ba5V5O14", "space_group": "P1", "property": "magnetic moments under pressure", "method": {"name": "r²SCAN+U (U = 1 eV on V), from cells of slightly less and more volume with the shape and atoms relaxed, at 0 K", "program": "dft", "known_error": "In our tests of r²SCAN on three strongly magnetic metals, the net moment's fall with pressure was within 12% of the measured one in two of them, but three times too small in YFe₂, and in 29 crystals whose d ln m/d ln V was 1 or more, another meta-GGA found no magnetic order in half, and typically differed by a factor of two in the rest."}, "notes": ["The remaining notes are on the crystal's structure and ground state.", "r²SCAN+U can choose the wrong magnetic order, or give one to a crystal that really has none."], "caution": "Some of these results are doubtful; see the notes after them.", "values": {"log_moment_slope_with_log_volume": null, "hydrostatic_bulk_modulus_GPa": null}, "structure": {"cell": {"a": 5.766, "b": 5.709, "c": 23.713, "alpha": 90.22, "beta": 89.68, "gamma": 60.34}, "sites": [["Ba", "1a", 0, 0, 0], ["Ba", "1a", -0.0009, 0.0032, 0.8257], ["Ba", "1a", 0.0055, 1.0043, 0.4909], ["Ba", "1a", 0.0022, 1.0024, 0.3096], ["Ba", "1a", 0.3347, 0.3379, 0.7283], ["Ba", "1a", 0.3303, 0.3358, 0.9056], ["Ba", "1a", 0.3392, 0.3357, 0.3926], ["Ba", "1a", 0.3414, 0.3311, 0.2149], ["Ba", "1a", 0.7021, 0.6666, 0.6099], ["Ba", "1a", 0.6743, 0.6631, 0.1096], ["V", "1a", 0.0515, 0.9752, 0.1622], ["V", "1a", 0.2914, 0.3532, 0.0553], ["V", "1a", 0.3347, 0.3383, 0.543], ["V", "1a", 0.6524, 0.6689, 0.9715], ["V", "1a", 0.6695, 0.6732, 0.7554], ["V", "1a", 0.6637, 0.6708, 0.8628], ["V", "1a", 0.6708, 0.6707, 0.3572], ["V", "1a", 0.6736, 0.67, 0.4632], ["V", "1a", 0.6809, 0.6622, 0.2476], ["V", "1a", 1.0016, 0.0058, 0.675], ["O", "1a", 0.0097, 0.5015, 0.509], ["O", "1a", 0.1917, 0.1573, 0.1103], ["O", "1a", 0.2704, 0.3407, 0.6132], ["O", "1a", 0.196, 0.6441, 0.1112], ["O", "1a", 0.3358, 0.8389, 0.7002], ["O", "1a", 0.3683, 0.8165, 0.2075], ["O", "1a", 0.3528, 0.8207, 0.9147], ["O", "1a", 0.373, 0.8167, 0.4105], ["O", "1a", 0.5058, 0.5045, 0.5175], ["O", "1a", 0.5149, 1.0035, 0.0191], ["O", "1a", 0.5176, 0.5192, 0.811], ["O", "1a", 0.5129, 0.4811, 0.0191], ["O", "1a", 0.5116, 0.975, 0.8093], ["O", "1a", 0.5073, 1.0026, 0.5125], ["O", "1a", 0.5254, 0.9655, 0.3048], ["O", "1a", 0.5296, 0.5137, 0.3053], ["O", "1a", 0.9287, 0.0224, 0.6047], ["O", "1a", 0.7989, 0.828, 0.9144], ["O", "1a", 0.8114, 0.3688, 0.9161], ["O", "1a", 0.8224, 0.366, 0.4077], ["O", "1a", 0.8428, 0.8409, 0.2014], ["O", "1a", 0.8291, 0.8178, 0.4056], ["O", "1a", 0.8321, 0.3401, 0.7071], ["O", "1a", 0.8439, 0.3193, 0.2015], ["O", "1a", 0.8405, 0.8371, 0.7086], ["O", "1a", 0.9682, 0.5193, 0.8127], ["O", "1a", 1.0117, 0.4946, 0.0135], ["O", "1a", 0.971, 0.519, 0.2997]], "relaxed_in": "r²SCAN+U (U = 1 eV on V)", "starting_structure": "a calculated one from the Materials Project"}, "ground_state": {"method": "r²SCAN+U", "program": "dft", "energy_above_hull_meV_per_atom": 29, "magnetic_order": "ferromagnetic", "kind_of_order_is_decided_in_this_method": false}, "notes_on_the_results": {"notes": ["Under pressure the structure rearranges, with atoms moving by up to 0.27 Å, so the numbers that follow may be far off, and don't count as results. With 2% less and more volume (steps of 0.02 in ln V), and the shape and atoms relaxed, in the same magnetic order, the pressure changes by +2.39 and −1.81 GPa, which is a bulk modulus of 105 GPa. Each 1% of volume changes a by 0.37%, b by 0.29% and c by 0.30%, and the angles too. The integral of the spin density's size, which is 0.32 μB per atom, changes by −0.37% when squeezed and by −0.01% when stretched, so d ln m/d ln V is 0.09. The net moment doesn't change.", "Its elastic constants didn't settle whether the structure is mechanically stable, and these results are for it with its symmetry kept.", "The remaining notes are on the crystal's structure and ground state.", "The crystal's relaxation moved far from the starting structure.", "Started from a learned potential's guess instead, DFT relaxes the crystal into another form, with space group Cc and 14.47 Å³ per atom, which is 28 meV per atom lower.", "Another structure of this formula, one from the Materials Project in space group P-3m1, lies 26 meV per atom below the crystal.", "The lowest calculated mixture of competing phases rests on the fitted energy of V, with which that metal's compounds are usually off by 0.1 eV for each of its atoms, and seldom by over 0.3. Alloys and other metal-rich compounds of V are left out in r²SCAN+U, and one of them might lower the mixture.", "The magnetic order is undecided, since the lowest states are too close to rank with confidence.", "The crystal comes out as a metal with its U, which suits insulators: a U favours moments, and an order of charges or orbitals that would open a gap can be missed."]}, "run_times": {"this_property": ["r²SCAN+U relaxation in a fixed cell, 10 runs (48 atoms, 144 k-points, spin-polarised): from 10 min (10 steps) to 51 min (29 steps) on 32 vCPUs, summing to 3.5 h.", "r²SCAN+U relaxation in a fixed cell (48 atoms, 144 k-points, spin-polarised, 11 steps): 22 min on 16 vCPUs (AMD EPYC).", "Together these used 118 vCPU-hours."]}}